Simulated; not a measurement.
{"formula": "Sn3O4", "space_group": "P4_2/mbc", "property": "point defect", "of": {"defect": "Sn vacancy", "site": ["Sn", "8h", 0.1482, 0.1657, 0]}, "method": {"name": "HSE06 supercell at one k-point, with the atoms held where r²SCAN left them after a search in PBEsol, and corrected for its size", "program": "VASP 6.6.1, with our DFT code for the band gap and the permittivities, and pydefect 0.10.1 for the correction"}, "notes": ["VASP then ran HSE06 on one of the defect's structures and on the perfect cell, with the atoms held. Those are the states that were stable in r²SCAN or might become so, and the hybrid hasn't tested any other charge. The valence-band top is the perfect cell's highest level, moved by r²SCAN's step from its k-point to the true top, and the gap of 2.4 eV is HSE06's by our DFT code. These values leave out spin–orbit coupling, which hardly changes the ground state's gap.", "The remaining notes are on the crystal's structure and ground state.", "The gap in r²SCAN is typically 20 to 30% too narrow, by our tests."], "caution": "Some of these results are doubtful; see the notes after them.", "values": {"host_band_gap_eV": 2.35, "stable_charges": null, "transition_levels": [{"charges": "0/-1", "above_valence_band_eV": null, "below_conduction_band_eV": null}, {"charges": "-1/-2", "above_valence_band_eV": null, "below_conduction_band_eV": null}]}, "structure": {"cell": {"a": 8.678, "c": 6.222}, "sites": [["Sn", "4d", 0, 0.5, 0.25], ["Sn", "8h", 0.1482, 0.1657, 0], ["O", "8g", 0.3314, 0.8314, 0.25], ["O", "8h", 0.1002, 0.6246, 0]], "relaxed_in": "r²SCAN", "starting_structure": "a guess, made by putting other elements into another crystal's structure, and relaxing or resizing it with learned potentials"}, "ground_state": {"method": "r²SCAN", "program": "our DFT code", "energy_above_hull_meV_per_atom": 38, "magnetic_order": "none"}, "notes_on_the_results": {"notes": ["Charges from +2 to −2 were calculated, in a supercell of 56 atoms whose images lie 10.7 Å apart. There, at one mean-value k-point, away from Γ, VASP relaxed 17 defect structures with PBEsol, and then, with r²SCAN, the best at each charge that the defect held. A relaxation stops, often at its first step in the second functional, once it is predicted to gain under 4 meV more in the first or 8 meV in the second, and that gain is counted. One that runs out of steps may have up to 50 meV left. The size correction (after Kumagai and Oba) uses a static permittivity of 11.0 to 14.0 by axis. Of two sites it is on the one that is lowest at a charge of 0, by 1.84 eV in PBEsol. Its other charges were started only there, and on another site its levels may differ.", "As the Fermi level rises through the gap, the defect's charge seems to go from 0 to −1, then −2. (0/−1) isn't settled: at a charge of 0, a further hole may well be held like the one before it, but this method can't show by how much. (−1/−2) isn't settled: at a charge of −1, its hole might trap itself in so polar a crystal, and no distortion that would trap it was calculated. It isn't known whether the defect can turn positive.", "Counting from the valence-band top, the study from r²SCAN's energies, in the same gap, has (0/−1) not settled; (−1/−2) not settled. Not all of that study's levels are settled.", "At a charge of −2, its 3 nearest O (at first 2.13 to 2.21 Å away) move about 0.15 Å outwards.", "The study in r²SCAN has these doubts, which the hybrid hasn't tested. Two or more of the vacancy's holes can bond the anions around it in many ways, and the search began from few of those. In our tests on cations' vacancies a wider one lowered some states by over 1 eV, and changed the stable charges of 25 of 38, mostly by adding a positive one low in the gap. So at the charges that hold that many holes the energy may be too high, and a stable charge or a level may be missing or wrong. A separate search, for the crystal's doping limits, found this defect lower, with a formation energy at the valence-band top of 9.05 eV at a charge of −4, though perhaps on another site. So a stable charge or a level may be missing or wrong here."], "on_the_method": {"known_error": "This sort of defect wasn't checked systematically, but donors' levels deeper than 0.1 eV were 0.3 eV from measured ones on average, and anion vacancies' 0.5 eV."}}, "run_times": {"this_property": ["Our DFT code, r²SCAN single point (28 atoms, 24 k-points): 18 s on 4 vCPUs (AMD EPYC).", "Our DFT code, HSE06 single point with band energies (28 atoms, 36 k-points, bands at 1 k-point): 2.6 min on 16 vCPUs (AMD EPYC).", "Our DFT code, r²SCAN single point with band energies (28 atoms, 54 k-points, bands at 4 k-points): 30 s on 4 vCPUs (AMD EPYC).", "Our DFT code, r²SCAN DFPT Γ-point phonons, permittivity and Born charges with their ground state (28 atoms, 45 k-points, further k-points of its own for the field's response): 2.0 min on 16 vCPUs (AMD EPYC).", "pydefect, finite-size charge corrections, 15 runs: 2 s each on 4 vCPUs (Intel Xeon), summing to 30 s.", "Its runs, timed or not, include those on the perfect crystal, and the semilocal search for the defect's structures."]}}